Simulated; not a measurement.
{"formula": "Cu2MgSiS4", "space_group": "I-42m", "property": "surface energy and band edges", "of": {"face": "(1 0 3)", "terminations": ["Cu, with S at 0.42 Å beneath it as cut", "S, with Si at 0.44 Å beneath it as cut"]}, "method": {"name": "r²SCAN on a slab, with HSE06 for the band edges that are marked so", "program": "dft", "known_error": "In our tests on ten faces, ionisation energies were on average 0.4 eV off in HSE06 and 0.8 in r²SCAN, and up to 1.1 and 1.7 too low (MgO), and seven faces' affinities 0.3 and 0.4 eV off on average, and up to 0.9 and 1.2; the surface energy is untested."}, "notes": ["The band edges are the crystal's own, and leave out the face's states in the gap, which either side may hold.", "The cut breaks 7.8 Cu–S (2.30 Å), 1.9 Mg–S (2.46 Å) and 1.9 Si–S (2.14 Å) bonds per nm², for the two new faces together.", "The slab's two sides differ, so its energy and stress are their means, and any pair of numbers is in the order of the terminations.", "The slab is bare and stoichiometric. A learned potential (PET-OMat) chose its cut and starting positions, from which r²SCAN relaxed it, with its middle held. A reconstruction may have been missed.", "The remaining notes are on the crystal's structure and ground state.", "r²SCAN puts Cu's and Ag's filled d levels too high, so such a compound's gap is typically 0.6 to 1.1 eV too narrow, and can close."], "structure": {"cell": {"a": 5.391, "c": 10.228}, "sites": [["Cu", "4d", 0, 0.5, 0.25], ["Mg", "2a", 0, 0, 0], ["Si", "2b", 0, 0, 0.5], ["S", "8i", 0.2249, 0.2249, 0.3742]], "relaxed_in": "r²SCAN", "starting_structure": "a calculated one from the Open Quantum Materials Database", "slab": {"atoms": 48, "thickness_A": 17.3, "surface_cell": {"a": 5.39, "b": 9.94, "gamma": 105.7}}}, "values": {"mean_surface_energy_J_per_m2": 0.63, "ionisation_energy_eV": [5.3, 5.48], "electron_affinity_eV": [3.18, 3.36], "ionisation_energy_hse06_eV": [6.03, 6.14], "electron_affinity_hse06_eV": [3.05, 3.16], "filled_surface_states_above_valence_top_eV": 0.12, "empty_surface_states_below_conduction_bottom_eV": 0.65, "mean_tensile_surface_stress_averaged_over_directions_N_per_m": 0.2, "outer_atoms_move_out_from_slab_middle_A": [{"Cu": -0.8}, {"S": -0.07}]}, "ground_state": {"method": "r²SCAN", "program": "dft", "energy_above_hull_meV_per_atom": 3, "magnetic_order": "none"}, "run_times": {"this_property": ["The learned potential PET-OMat, first guess at the structure, which DFT may not use (8 atoms): 8 s on 4 vCPUs (Intel Xeon).", "The learned potential PET-OMat, screening and relaxations of candidate slabs, 3 runs (at most 128 atoms): from 96 s (1 face) to 7.4 min (13 faces) on 16 vCPUs (AMD EPYC), summing to 11 min.", "r²SCAN relaxation in a fixed cell, 6 runs (cell with vacuum): from 11 s (32 atoms, 9 k-points, 2 steps) to 55 s (72 atoms, 6 k-points, 6 steps) on 16 vCPUs (AMD EPYC), summing to 2.8 min.", "r²SCAN single point, 8 runs: from 10 s (8 atoms, 80 k-points) to 42 s (32 atoms, 16 k-points, cell with vacuum) on 4 vCPUs (AMD EPYC), summing to 2.9 min.", "r²SCAN single point, 10 runs: from 10 s (48 atoms, 3 k-points, cell with vacuum) to 5.0 min (96 atoms, 36 k-points, cell with vacuum) on 16 vCPUs, summing to 11 min.", "r²SCAN single point with band energies, 3 runs (cell with vacuum): from 33 s (32 atoms, 16 k-points, bands at 28 k-points) to 2.1 min (72 atoms, 8 k-points, bands at 22 k-points) on 16 vCPUs (AMD EPYC), summing to 3.7 min.", "r²SCAN single point with band energies (8 atoms, 75 k-points, bands at 1 k-point): 7 s on 4 vCPUs (AMD EPYC).", "HSE06 single point with band energies (8 atoms, 75 k-points, bands at 4 k-points): 23 s on 16 vCPUs (AMD EPYC).", "HSE06 single point, 3 runs (cell with vacuum): from 27 s (24 atoms, 9 k-points) to 88 s (48 atoms, 3 k-points) on 16 vCPUs (AMD EPYC), summing to 3.0 min.", "Together these used 8.7 vCPU-hours.", "These runs were for 4 cuts of its faces together."]}}